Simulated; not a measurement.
{"what": "The passage of one Pt atom through monolayer 1T-PtS₂ with no defect.", "series": ["Metals through monolayer 1T-PtS₂ with no defect (the metal changes)", "Pt through openings in monolayer 1T-PtS₂ (the opening changes)", "Pt through sheets with no defect (the sheet changes)"], "method": "Plane-wave PAW DFT in our DFT code, with a smooth cutoff about 570 eV, Gaussian smearing of 0.01 eV, a dipole correction and a search for lower electronic states at each minimum and top. Structures, and every value that names no other method, are from r²SCAN+rVV10 on Γ alone, at its own lattice constant. The values of HSE06+rVV10, rev-vdW-DF2, RPBE are single points at those structures, and not their own minima or saddles. HSE06's rVV10 has our DFT code's own fitted damping. RPBE has no dispersion. Each value under energies includes the change that r²SCAN+rVV10 gave on a Γ-centred 3×3 k-mesh. The periodic cell is neutral, with one guest, and the sheet free-standing, with no substrate, metal film or field. Energies are static, with no zero-point or thermal terms, and with collinear spin and no spin–orbit coupling.", "search": "The learned potential PET-MAD-S 1.6 proposed the structures: it dropped the atom on up to ten spots of each face (or of one, where they're alike) and put it at 16 random places in the sheet, all within 2.4 Å of the cell's middle, and relaxed 3 ways through, of which 2 had their minima relaxed in DFT. The minima and tops given here were then relaxed in r²SCAN+rVV10, with every atom free and the cell fixed, the tops by a climbing elastic band. The atom was also dropped on any of the usual sites that those lacked in r²SCAN+rVV10 itself. The path is the lowest over all those hops, which may be joined through copies by symmetry. Hops that looked far lower than the highest weren't climbed. No path was tried on which the atom stays behind in place of one of the sheet's, so a lower route may exist.", "lab_check": "The barriers are unchecked, as we found no measured one for a metal's passage through a known opening. Against related measurements, mostly on supported sheets or bulk crystals, r²SCAN+rVV10 missed two of our marks. Taking a top under the free atom's energy plus 0.3 eV as passable, it gave 4 of 5 reported outcomes (3 of them inferred with DFT's help), but not the only one that was blocked, Au at bilayer silica. For K on graphene it gave a binding 46% (0.46 eV) stronger, and a height just over 7% lower, than those on graphite, against marks of 25% and 7%. It met our marks on 6 bond lengths in graphene's holes (1.2% off on average; 4 are EXAFS fits of N-doped carbon powders) and on adatoms' sites and magnetism (5 of 6 right, but not Co's site).", "known_errors": "The search can miss a lower path or minimum. A second one, with other random starts and twice the effort, moved 5 of 58 random cases' barriers by over 0.1 eV: one down by 0.4 eV (53%), and four up by 8 to 14%. Another learned potential led DFT to a barrier over 0.1 eV lower in 2 of 27 (by 4 to 5%), and to such a deeper minimum in 1 of 28 (by 7% of its binding). Cells about twice as large moved 10 barriers by 0.05 eV on average (1.5% of their mean, but 45% of the smallest), and their binding energies by up to 7%, though the cases that depend most on the k-mesh weren't among them. In 4 cases VASP, on the same structures, differed by up to 0.02 eV in the barrier (at most 8%) and up to 0.13 eV in the binding energy (29% of that one).", "definitions": "A minimum counts if the guest has pulled none of the sheet's atoms from its place, or else only where no other was found. A landing is the lowest such one that an atom dropped from that side relaxed into, which can lie within the sheet, or at which the proposed paths stopped at over 1.8 Å from the middle on that side, if the way from there has the same top. A barrier is the path's top over that landing, so it leaves out the energy to get away again afterwards. The binding energy is the free atom's and the empty sheet's, less that of the deepest minimum that counts, which needn't lie on the path. A height is over the sheet's middle plane, as that lies about the atom. The solid metal is fcc Pt.", "empty_sheet": {"cell": "Pt16S32", "unstrained_lattice_constant_A": 3.524, "faces_are_alike": true, "widest_straight_channel_radius_to_the_nuclei_A": 1.16, "cell_moment_muB": {"r²SCAN+rVV10": 0.0, "HSE06+rVV10": 0.0, "rev-vdW-DF2": 0.0, "RPBE": 0.0}, "highest_filled_and_lowest_empty_level_from_the_upper_vacuum_eV": {"r²SCAN+rVV10": [-6.82, -4.58], "HSE06+rVV10": [-7.11, -4.36]}}, "free_atom_moment_muB": {"r²SCAN+rVV10": 2.0, "HSE06+rVV10": 2.0, "rev-vdW-DF2": 2.0, "RPBE": 2.0}, "energies": {"barrier_from_above_eV": {"r²SCAN+rVV10": 3.14, "HSE06+rVV10": 3.19, "rev-vdW-DF2": 3.0, "RPBE": 3.18}, "binding_energy_eV": {"r²SCAN+rVV10": 3.53, "HSE06+rVV10": 3.11, "rev-vdW-DF2": 3.48, "RPBE": 2.52}, "top_over_the_free_atom_eV": {"r²SCAN+rVV10": -0.39, "HSE06+rVV10": 0.08, "rev-vdW-DF2": -0.48, "RPBE": 0.66}, "deepest_minimum_over_the_solid_metal_eV": {"r²SCAN+rVV10": 2.58}, "top_over_the_solid_metal_eV": {"r²SCAN+rVV10": 5.72}}, "agreement": {"barrier_from_above": "The 4 functionals span 0.19 eV (6% of r²SCAN+rVV10's value), and agree on the sign.", "binding_energy": "The 4 functionals span 1.01 eV (29% of r²SCAN+rVV10's value), and agree on the sign.", "top_over_the_free_atom": "The 4 functionals span 1.14 eV (292% of r²SCAN+rVV10's value), and differ in sign."}, "rates": {"about": "log₁₀ of the passages a second of an atom at the upper landing, by Arrhenius's law with an assumed, and not calculated, attempt frequency of 10¹³ per second. It leaves out getting away on the far side, and the atom's leaving by easier ways.", "at_100_C": {"r²SCAN+rVV10": -29.4, "HSE06+rVV10": -30.1, "rev-vdW-DF2": -27.5, "RPBE": -29.9, "spread_in_decades": 2.6}, "at_400_C": {"r²SCAN+rVV10": -10.5, "HSE06+rVV10": -10.9, "rev-vdW-DF2": -9.5, "RPBE": -10.8, "spread_in_decades": 1.4}}, "landing_from_above": {"height_A": 2.19, "nearest_neighbours_A": {"S": [2.15, 2.37], "Pt": [2.55]}, "guest_hirshfeld_moment_muB": 0.0, "guest_bader_charge_e": 0.08, "sheet_bonds_opened": ["Pt–S from 2.39 to 3.39 Å"], "largest_move_of_a_sheet_atom_A": 0.84, "cell_moment_muB": {"r²SCAN+rVV10": 0.0, "HSE06+rVV10": 0.0, "rev-vdW-DF2": 0.0, "RPBE": 0.0}, "highest_filled_and_lowest_empty_level_from_the_upper_vacuum_eV": {"r²SCAN+rVV10": [-6.08, -4.87], "HSE06+rVV10": [-6.39, -4.66]}}, "top_of_the_path": {"height_A": -0.24, "nearest_neighbours_A": {"S": [2.27, 2.34], "Pt": [2.42, 2.45, 2.74]}, "guest_hirshfeld_moment_muB": 0.0, "guest_bader_charge_e": 0.19, "sheet_bonds_opened": ["Pt–S from 2.39 to 4.47 Å", "Pt–S from 2.39 to 3.47 Å"], "largest_move_of_a_sheet_atom_A": 1.15, "cell_moment_muB": {"r²SCAN+rVV10": 0.0, "HSE06+rVV10": 0.0, "rev-vdW-DF2": 0.0, "RPBE": 0.0}, "highest_filled_and_lowest_empty_level_from_the_upper_vacuum_eV": {"r²SCAN+rVV10": [-5.91, -5.48], "HSE06+rVV10": [-6.29, -5.39]}, "energy_of_bending_the_sheet_alone_eV": 5.51}, "path": {"about": "From above to below, in r²SCAN+rVV10, without the finer mesh. Energies count from the landing from above, and the images' include the smearing's entropy.", "steps": [{"minimum_eV": 0.0, "height_A": 2.19, "nearest_neighbours_A": {"S": [2.15, 2.37], "Pt": [2.55]}}, {"hop": "climbed", "top_eV": 3.07, "images_height_A": [2.19, 1.73, 1.45, 0.6, -0.24, -0.75, -1.28, -1.77, -2.19], "images_eV": [0.0, 1.18, 1.58, 2.08, 3.07, 2.26, 1.58, 0.59, 0.0], "images_cell_moment_muB": [0, 0, 0, 0, 0, 0, 0, 0, 0]}, {"minimum_eV": 0.0, "height_A": -2.19, "nearest_neighbours_A": {"S": [2.15, 2.37], "Pt": [2.55]}}], "higher_paths_tops_eV": [3.25]}, "structures": {"about": "Cartesian positions in Å, from r²SCAN+rVV10, of the guest and of 24 of the sheet's atoms about its way.", "cell": [[14.094, 0.0, 0.0], [-7.047, 12.206, 0.0], [0.0, 0.0, 16.0]], "empty": ["Pt -0.88 1.53 0.00", "S 0.88 0.51 1.25", "S -0.88 -0.51 -1.25", "Pt -2.64 4.58 0.00", "S -0.88 3.56 1.25", "S -2.64 2.54 -1.25", "Pt 0.88 -1.53 0.00", "S 2.64 -2.54 1.25", "S 0.88 -3.56 -1.25", "Pt 2.64 1.53 0.00", "S 4.40 0.51 1.25", "S 2.64 -0.51 -1.25", "Pt 0.88 4.58 0.00", "S 2.64 3.56 1.25", "S 0.88 2.54 -1.25", "S -4.40 -2.54 1.25", "Pt -4.40 1.53 0.00", "S -2.64 0.51 1.25", "S -4.40 -0.51 -1.25", "S -4.40 3.56 1.25", "Pt -0.88 -4.58 0.00", "Pt -2.64 -1.53 0.00", "S -0.88 -2.54 1.25", "S -2.64 -3.56 -1.25"], "landing_from_above": ["Pt -2.03 -0.79 2.29", "Pt -0.88 1.59 0.11", "S 0.89 0.52 1.30", "S -0.92 -0.48 -1.13", "Pt -2.65 4.61 0.02", "S -0.83 3.66 1.26", "S -2.65 2.54 -1.16", "Pt 0.88 -1.52 0.04", "S 2.65 -2.56 1.26", "S 0.87 -3.54 -1.25", "Pt 2.64 1.51 -0.01", "S 4.41 0.50 1.25", "S 2.62 -0.53 -1.22", "Pt 0.89 4.57 -0.07", "S 2.65 3.56 1.19", "S 0.87 2.49 -1.27", "S -4.41 -2.66 1.21", "Pt -4.40 1.55 0.12", "S -2.63 1.20 1.73", "S -4.33 -0.48 -1.11", "S -4.45 3.65 1.28", "Pt -0.90 -4.63 -0.07", "Pt -2.63 -1.70 -0.02", "S -0.87 -2.59 1.28", "S -2.66 -3.63 -1.39"], "top_of_the_path": ["Pt -1.32 0.02 -0.29", "Pt -0.77 2.08 0.85", "S 0.90 0.55 1.44", "S -0.91 -1.27 -2.11", "Pt -2.64 4.76 0.26", "S -0.86 4.19 1.73", "S -2.47 2.66 -0.84", "Pt 0.83 -1.68 -0.34", "S 2.51 -2.46 1.13", "S 0.92 -3.74 -1.48", "Pt 2.61 1.53 0.12", "S 4.41 0.50 1.27", "S 2.62 -0.42 -1.28", "Pt 0.88 4.74 0.22", "S 2.68 3.60 1.38", "S 0.77 2.62 -0.89", "S -4.29 -2.53 0.99", "Pt -4.32 1.55 0.16", "S -2.57 0.72 1.56", "S -4.44 -0.43 -1.36", "S -4.42 3.62 1.41", "Pt -0.89 -4.77 -0.26", "Pt -2.73 -1.95 -0.66", "S -0.97 -2.69 0.80", "S -2.72 -4.07 -1.63"]}, "run_times": ["relaxation with r²SCAN+rVV10 in our DFT code (3 atoms): 8 s on 8 vCPUs (AMD EPYC).", "starting structures, relaxed by the learned potential PET-MAD-S 1.6 (48 atoms): 29 s on 4 vCPUs (AMD EPYC).", "r²SCAN+rVV10 relaxations in our DFT code, with searches for lower electronic states, 16 runs (48 to 49 atoms): 41 to 348 s each on 16 vCPUs (AMD EPYC, Intel Xeon).", "a search for resting places and paths, by the learned potential PET-MAD-S 1.6 (49 atoms): 789 s on 8 vCPUs (AMD EPYC).", "r²SCAN+rVV10 climbing elastic band in our DFT code, with a search for lower electronic states at its top, 5 runs (49 atoms): 470 to 2,315 s each on 16 vCPUs (AMD EPYC, Intel Xeon).", "single points in our DFT code, with searches for lower electronic states, by r²SCAN+rVV10, rev-vdW-DF2, RPBE, 5 runs (1 to 49 atoms): 194 to 510 s each on 16 vCPUs (AMD EPYC, Intel Xeon).", "HSE06+rVV10 single point in our DFT code, started from r²SCAN+rVV10's, with searches for lower electronic states, 4 runs (1 to 49 atoms): 26 to 51 s each on one H200.", "single points in our DFT code, with searches for lower electronic states, by r²SCAN+rVV10 (48 atoms): 176 s on 16 vCPUs (AMD EPYC).", "HSE06+rVV10 single point in our DFT code, started from r²SCAN+rVV10's, with searches for lower electronic states (48 atoms): 26 s on one H100.", "r²SCAN+rVV10 relaxation of the solid metal in our DFT code (1 atoms): 10 s on 8 vCPUs (AMD EPYC)."]}